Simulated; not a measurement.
{"formula": "NiAlP", "space_group": "F-43m", "property": "optical response and colour of a metal", "method": {"name": "r²SCAN", "program": "dft", "known_error": "In our tests on 21 metals, its reflectance near 633 nm missed the measured one by 4 percentage points in the median, but by 19 to 28 in copper, TiN and AuAl₂, and in an earlier test by 38 in VN."}, "notes": ["The spectrum is that of independent particles, without local fields or spin–orbit coupling. The free electrons' damping isn't calculated, but taken as 0.1 eV. The transitions between bands are smeared by 0.1 eV, and their lifetimes, which would smooth peaks and dips, are left out.", "A reflectance is a flat surface's at normal incidence, and the colour is that of its mirror reflection in daylight. They and ε are means over polarisations. The film is free-standing and has that mean ε, and the sunlight is AM1.5G. The sphere is far smaller than the wavelength, and a value for a range is a mean over photon energy.", "The lowest plasmon is taken as the first energy at which ε₁ rises through zero with an ε₂ under 2, or under 5 if that zero is sharp. The strongest peak of energy loss can lie far higher. Over 8 eV ε₁ often grazes zero, so the plasmon can be many eV wide, and another zero could have counted. Its energy hasn't been tested against measurement."], "structure": {"cell": {"a": 5.431}, "sites": [["Ni", "4a", 0, 0, 0], ["Al", "4c", 0.25, 0.25, 0.25], ["P", "4d", 0.75, 0.75, 0.75]], "relaxed_in": "r²SCAN", "starting_structure": "a calculated one from the Alexandria database"}, "values": {"unscreened_plasma_energy_of_free_electrons_eV": 2.69, "lowest_plasmon_eV": 19.75, "interband_onset_eV": null, "reflectance_percent": {"450 nm": 46, "550 nm": 41, "633 nm": 40, "650 nm": 40}, "permittivity_at_633_nm": {"ε1": 15, "ε2": 10}, "interband_ε2": {"0.5 eV": 3.8, "0.75 eV": 6.2, "1 eV": 10, "1.25 eV": 8.9, "1.5 eV": 8.0, "2 eV": 10, "3 eV": 20, "5 eV": 9.6}, "colour_CIELAB": {"L*": 70, "a*": 1, "b*": -5, "C*": 5}, "sunlight_absorbed_by_an_opaque_piece_percent": 59, "daylight_through_a_10_nm_film_percent": 32, "absorption_of_a_small_sphere_in_water_um2_per_um3": {"400 to 700 nm": 5.9, "700 to 1350 nm": 3.4}, "mean_interband_ε2_from_800_to_2500_nm": 7.9}, "ground_state": {"method": "r²SCAN", "program": "dft", "energy_above_hull_meV_per_atom": 95, "magnetic_order": "none"}, "notes_on_the_results": {"notes": ["The mean ε₁ first rises through zero at 0.56 eV, but with an ε₂ of 8.3 that is too damped to count as a plasmon. The lowest zero that is sharp, or has little loss, is the plasmon at 19.75 eV.", "Up to 8 eV, the mean ε₂ of the transitions between bands has local peaks of 11 at 1.0 eV, 29 at 3.3 eV and 18 at 6.4 eV. It is already over 1 at 0.3 eV, the lowest energy that is looked at, so no onset is given. A clear window, in which it stays under 1 just above the plasmon, is looked for only where the plasmon lies under 5 eV.", "Between 0.5 and 5 eV, a small sphere of it in water absorbs with its most prominent peak at 4.91 eV, where its cross-section for each volume is 44 μm² per μm³ and ε is 0.99 + 9.9i. The sphere's plasmon needs ε₁ near −3.5 and a small ε₂."]}, "run_times": {"this_property": ["r²SCAN single point with independent-particle optics (3 atoms, 11×11×11 k-mesh, 33 bands, k·p interpolation between the k-points): 15 s on 4 vCPUs (Intel Xeon)."]}}